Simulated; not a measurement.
{"formula": "Zr2TiNiPd3As4", "space_group": "Pm", "property": "electric field gradients and quadrupole couplings", "method": {"name": "r²SCAN", "program": "our DFT code", "known_error": "In our tests on 74 crystals, 83 quadrupole couplings of various elements lay typically 10% from the measured ones, and within 25% four times in five, though small ones can be far off."}, "notes": ["The gradients are for atoms at rest. Vzz is the tensor's principal value of largest size. A coupling is the size of eQVzz/h, for the isotope's tabulated quadrupole moment Q (Stone, IAEA, INDC(NDS)-0833, 2021). A site's number counts its element's sites in the structure's order.", "The gradient at Ni is less sure than the known error says. In our repeats of gradients over 0.3 × 10²¹ V/m² that passed our other checks, our DFT code's and VASP's sizes differed by over a quarter at 17 of 48 sites of Ni and 12 of 44 of Ir, against 4% of all others.", "At Zr1, Zr2, Ti and Ni, a coarser mesh of k-points may change the gradient by up to a quarter, or by 0.04 × 10²¹ V/m² where it is small."], "caution": "Some of these results are doubtful; see the notes after them.", "structure": {"cell": {"a": 6.51, "b": 3.875, "c": 7.544, "beta": 90.42}, "sites": [["Zr", "1a", 0, 0, 0], ["Zr", "1b", 0.4329, 0.5, 0.5051], ["Ti", "1a", 0.508, 0, 0.1292], ["Ni", "1b", 0.3354, 0.5, 0.8744], ["Pd", "1a", 0.1198, 0, 0.3812], ["Pd", "1a", 0.5961, 0, 0.7599], ["Pd", "1b", 0.8211, 0.5, 0.2613], ["As", "1a", 0.2042, 0, 0.7045], ["As", "1a", 0.7181, 0, 0.4417], ["As", "1b", 0.2347, 0.5, 0.1756], ["As", "1b", 0.7103, 0.5, 0.9424]], "relaxed_in": "r²SCAN", "starting_structure": "a calculated one from the Open Quantum Materials Database"}, "values": {"sites": {"Zr1": {"Vzz_1e21_V_per_m2": -3.52, "asymmetry": 0.29, "isotope": "91Zr", "quadrupole_coupling_size_MHz": 15.0, "highest_NQR_line_MHz": 4.42}, "Zr2": {"Vzz_1e21_V_per_m2": 4.48, "asymmetry": 0.57, "isotope": "91Zr", "quadrupole_coupling_size_MHz": 19.1, "highest_NQR_line_MHz": 5.42}, "Ti": {"Vzz_1e21_V_per_m2": -1.37, "asymmetry": 0.28, "isotope": "49Ti", "quadrupole_coupling_size_MHz": 8.16, "highest_NQR_line_MHz": 1.73}, "Ni": {"Vzz_1e21_V_per_m2": 3.44, "asymmetry": 0.31, "isotope": "61Ni", "quadrupole_coupling_size_MHz": 13.5, "highest_NQR_line_MHz": 6.83}, "Pd1": {"Vzz_1e21_V_per_m2": null}, "Pd2": {"Vzz_1e21_V_per_m2": null}, "Pd3": {"Vzz_1e21_V_per_m2": null}, "As1": {"Vzz_1e21_V_per_m2": -14.4, "asymmetry": 0.7, "Vzz_axis": "towards a neighbouring Zr", "isotope": "75As", "quadrupole_coupling_size_MHz": 108, "highest_NQR_line_MHz": 58.3}, "As2": {"Vzz_1e21_V_per_m2": -4.6, "asymmetry": 0.1, "Vzz_axis": "along b", "isotope": "75As", "quadrupole_coupling_size_MHz": 34.6, "highest_NQR_line_MHz": 17.3}, "As3": {"Vzz_1e21_V_per_m2": 6.9, "asymmetry": 0.64, "Vzz_axis": "at 28° to its shortest bond (to Ni)", "isotope": "75As", "quadrupole_coupling_size_MHz": 51.9, "highest_NQR_line_MHz": 27.7}, "As4": {"Vzz_1e21_V_per_m2": 10.4, "asymmetry": 0.3, "Vzz_axis": "towards a neighbouring Pd", "isotope": "75As", "quadrupole_coupling_size_MHz": 78.0, "highest_NQR_line_MHz": 39.6}}}, "ground_state": {"method": "r²SCAN", "program": "our DFT code", "energy_above_hull_meV_per_atom": 26, "magnetic_order": "none"}, "notes_on_the_results": {"notes": ["In 10²¹ V/m², Vzz comes out as −3.87 (asymmetry 0.50) at Pd1, −2.17 (asymmetry 0.01) at Pd2 and +2.57 (asymmetry 0.74) at Pd3. That isn't given as a value, since it's what is left of large parts that cancel, on which our codes have disagreed.", "By Löwdin's projections, As1's p orbital along the axis of Vzz holds 1.35 electrons, and the two across it 1.23 each on average; As3's p orbital along the axis of Vzz holds 1.28 electrons, and the two across it 1.32 each on average; As4's p orbital along the axis of Vzz holds 1.23 electrons, and the two across it 1.32 each on average. These counts move charge from anions to cations, so they compare only between sites with like neighbours, and to about 0.03 electron. In our tests an imbalance of under 0.2 electron followed the gradient poorly."]}, "run_times": {"this_property": ["Our DFT code, r²SCAN single point with electric field gradients, 2 runs (11 atoms): 29 s (448 k-points) and 78 s (924 k-points) on 16 vCPUs (Intel Xeon).", "Our DFT code, r²SCAN single point (11 atoms, 448 k-points): 67 s on 16 vCPUs (Intel Xeon).", "Together these used 46 vCPU-minutes."]}}